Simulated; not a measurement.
{"material": "amorphous Si₆₆La₂₄Sr₁₀ oxide", "family": "silicate glasses and oxynitrides", "design": {"base": "Si", "second": "La", "second_percent": 24, "third": "Sr", "third_percent": 10, "fourth": null, "fourth_percent": 0, "nitrogen": 0}, "nominal_atomic_percent": {"La": 8.63, "O": 64.03, "Si": 23.74, "Sr": 3.6}, "method": "One cell of this glass, which learned potentials quenched from the melt and DFT then relaxed. One cell's values scatter about the glass's. Springs kept the hot anions from pairing. So fast a quench leaves more disorder than a real glass has, and the composition may really crystallise or unmix. VASP then calculated the cells in r²SCAN+rVV10 at one k-point, without spin. A cell counts as relaxed if no force is over 0.15 eV/Å. A learned potential proposes how the ions follow a strain or a field, and directions in which it slides are pinned. That can leave one cell's modulus a fifth too high. The moduli are Voigt's averages, an upper bound. Neighbours are counted within 1.32 times the cation's usual distance to its three nearest anions, and their means are over the cations. The mean bond length averages each kind of bond's median. The formation energy is from the elements' crystals and molecules, whose runs had their own cutoff and k-meshes, with no correction. The electrons' responses are plain r²SCAN's. The spectrum is of independent electrons on a finer mesh, with the empty bands raised by HSE06's shift. Tauc's line is fitted where α is 30,000 to 200,000 per cm, and no gap is given where it ends well below the cells' lowest transitions. The index is at 633 nm, from ε∞ in a finite field, with that spectrum's dispersion.", "check_against_measurements": {"summary": "Against measurements on dense films and bulk glasses of oxides and oxynitrides, this method's mean error, and its root-mean-square error in a change, were: density 1% low and 5% (45 cases); Young's modulus 18% low and 21% (29 cases); index 1% high and 3% (34 cases); dielectric constant κ 3% low and 37% (76 cases); Tauc gap 13% low and 23% (31 cases, and 1 with no value). Over amorphous materials of all sorts, they were 1% high and 2% for 50 bond lengths, and 1% high and 13% for 53 coordination numbers. No formation energy or thermal conductivity was compared.", "properties": {"density": {"bar": "met", "least_change_taken_as_resolved": "12%"}, "Young's modulus": {"bar": "missed, with an error in a change of 21% (23% among films), against a bar of 11% and 64% for predicting no change", "least_change_taken_as_resolved": "26%"}, "refractive index": {"bar": "missed, with an error in a change of 4.1% among films, against a bar of 3.5% and 19% for predicting no change", "least_change_taken_as_resolved": "7%"}, "dielectric constant κ": {"bar": "missed, with an error in a change of 37% (45% among films), against a bar of 15% and 90% for predicting no change", "least_change_taken_as_resolved": "57%"}, "Tauc gap": {"bar": "missed, with an error in a change of 23%, against a bar of 9% and 39% for predicting no change", "least_change_taken_as_resolved": "26%"}, "mean bond length": {"bar": "missed, with an error in a change of 2.7% among films, against a bar of 2% and 22% for predicting no change", "least_change_taken_as_resolved": "4%"}, "mean coordination number": {"bar": "missed, with an error in a change of 13% (15% among films), against a bar of 10% and 69% for predicting no change", "least_change_taken_as_resolved": "17%"}}}, "atoms_in_the_cell": {"La": 8, "O": 64, "Si": 24, "Sr": 4}, "density_g_per_cm3": 3.526, "youngs_modulus_gpa": 55.97, "mean_coordination": 4.778, "mean_bond_length_angstrom": 2.007, "formation_energy_ev_per_atom": -3.214, "bulk_modulus_gpa": 22.183, "shear_modulus_gpa": 25.924, "failures": [], "structure_from_the_learned_potential": {"cubic_cell_side_angstrom": 11.379, "positions_angstrom": {"La": [[5.195, 1.097, 7.558], [3.417, 0.555, 10.947], [0.156, 2.504, 6.05], [3.436, 4.416, 3.746], [0.397, 5.445, 8.381], [4.695, 5.937, 7.163], [10.862, 7.282, 2.69], [7.321, 6.05, 10.836]], "O": [[10.096, 1.97, 10.019], [7.601, 3.969, 0.951], [7.836, 4.499, 6.538], [2.079, 1.898, 1.58], [5.365, 5.593, 4.823], [7.251, 9.547, 2.009], [7.905, 3.235, 8.983], [4.467, 0.004, 1.639], [9.173, 7.304, 10.532], [8.942, 8.1, 3.532], [3.556, 2.013, 8.768], [4.816, 8.104, 8.736], [8.468, 10.573, 6.562], [10.273, 8.545, 6.089], [0.795, 5.602, 10.808], [4.12, 0.299, 5.53], [7.508, 0.114, 0.205], [9.647, 3.426, 4.844], [9.552, 6.092, 5.426], [5.285, 7.382, 11.17], [0.11, 7.9, 9.174], [10.123, 5.414, 1.355], [0.146, 3.405, 0.684], [5.346, 4.644, 11.214], [0.809, 8.658, 4.162], [9.897, 4.518, 10.193], [1.278, 9.822, 6.435], [10.73, 9.003, 1.297], [6.891, 9.468, 4.545], [4.166, 8.224, 6.303], [6.35, 9.569, 10.244], [2.478, 3.125, 10.728], [7.777, 7.92, 6.412], [5.694, 3.426, 7.409], [4.545, 1.937, 3.538], [1.358, 5.883, 3.817], [3.824, 10.444, 7.999], [2.517, 4.491, 1.578], [2.925, 5.451, 5.812], [0.489, 4.689, 6.059], [3.613, 9.503, 10.655], [2.296, 0.405, 3.683], [0.129, 1.946, 3.496], [5.603, 4.748, 2.458], [2.619, 2.591, 5.133], [7.804, 0.049, 8.938], [6.672, 5.553, 8.61], [6.538, 7.198, 3.031], [6.097, 9.871, 7.049], [10.408, 0.047, 8.335], [1.246, 3.183, 8.285], [5.522, 0.653, 9.91], [9.311, 11.271, 2.021], [0.535, 11.275, 1.758], [1.031, 7.161, 6.318], [7.818, 4.955, 3.895], [10.328, 10.97, 10.993], [9.121, 9.189, 8.721], [10.176, 3.522, 7.782], [9.581, 6.761, 7.954], [1.132, 0.483, 9.915], [3.122, 4.86, 8.822], [5.343, 2.403, 1.177], [6.864, 0.777, 2.64]], "Si": [[6.385, 5.673, 3.597], [8.981, 10.654, 8.121], [8.745, 4.67, 5.237], [10.922, 4.86, 0.093], [6.012, 3.878, 1.05], [7.343, 9.46, 6.095], [9.525, 3.239, 9.2], [5.303, 1.19, 2.263], [10.921, 0.584, 9.855], [1.774, 3.31, 0.803], [9.287, 7.319, 6.447], [7.716, 11.071, 1.742], [4.651, 9.188, 7.485], [7.458, 8.544, 3.281], [3.389, 1.308, 4.556], [1.406, 5.839, 5.413], [2.642, 3.296, 9.052], [10.57, 10.558, 1.175], [1.154, 1.058, 2.683], [0.483, 8.646, 5.734], [9.894, 7.855, 9.242], [4.968, 8.695, 10.323], [6.796, 11.119, 10.198], [7.044, 4.137, 7.911]], "Sr": [[1.625, 9.713, 8.789], [9.466, 3.083, 2.397], [3.325, 5.884, 11.098], [3.09, 9.577, 4.599]]}}, "structure_relaxed_by_dft": {"cubic_cell_side_angstrom": 11.416, "positions_angstrom": {"La": [[5.196, 1.073, 7.59], [3.427, 0.551, 10.984], [0.164, 2.56, 6.043], [3.442, 4.418, 3.739], [0.398, 5.458, 8.396], [4.698, 5.942, 7.163], [10.895, 7.333, 2.709], [7.338, 6.057, 10.82]], "O": [[10.142, 1.995, 10.035], [7.652, 4.033, 0.959], [7.861, 4.473, 6.555], [2.091, 1.919, 1.578], [5.382, 5.541, 4.851], [7.237, 9.56, 2.049], [7.944, 3.265, 9.022], [4.476, 0.036, 1.63], [9.198, 7.307, 10.566], [8.956, 8.11, 3.548], [3.567, 2.011, 8.802], [4.782, 8.119, 8.762], [8.498, 10.587, 6.619], [10.309, 8.556, 6.122], [0.824, 5.611, 10.816], [4.122, 0.313, 5.548], [7.503, 0.071, 0.222], [9.688, 3.453, 4.851], [9.562, 6.107, 5.459], [5.296, 7.396, 11.196], [0.116, 7.912, 9.202], [10.213, 5.458, 1.365], [0.161, 3.428, 0.673], [5.383, 4.639, 11.232], [0.793, 8.704, 4.18], [9.943, 4.543, 10.238], [1.263, 9.876, 6.456], [10.799, 9.042, 1.282], [6.931, 9.502, 4.598], [4.183, 8.249, 6.306], [6.369, 9.577, 10.238], [2.485, 3.139, 10.746], [7.806, 7.936, 6.464], [5.725, 3.383, 7.436], [4.562, 1.95, 3.546], [1.362, 5.927, 3.817], [3.812, 10.465, 7.998], [2.54, 4.51, 1.566], [2.936, 5.461, 5.798], [0.487, 4.755, 6.077], [3.641, 9.557, 10.687], [2.31, 0.419, 3.679], [0.154, 1.99, 3.508], [5.625, 4.785, 2.451], [2.618, 2.605, 5.128], [7.831, 0.039, 8.99], [6.674, 5.555, 8.6], [6.526, 7.227, 3.118], [6.116, 9.878, 7.108], [10.433, 0.042, 8.386], [1.253, 3.184, 8.288], [5.529, 0.627, 9.946], [9.321, 11.26, 2.039], [0.51, 11.346, 1.772], [1.063, 7.21, 6.329], [7.835, 4.963, 3.914], [10.351, 11.043, 11.047], [9.167, 9.211, 8.778], [10.22, 3.576, 7.814], [9.617, 6.776, 7.994], [1.133, 0.48, 9.951], [3.137, 4.862, 8.827], [5.416, 2.428, 1.202], [6.876, 0.755, 2.664]], "Si": [[6.398, 5.677, 3.623], [9.01, 10.677, 8.18], [8.766, 4.683, 5.258], [10.983, 4.893, 0.085], [6.059, 3.909, 1.054], [7.368, 9.478, 6.152], [9.568, 3.273, 9.232], [5.33, 1.205, 2.27], [10.955, 0.597, 9.895], [1.792, 3.328, 0.79], [9.318, 7.333, 6.485], [7.721, 11.08, 1.764], [4.652, 9.205, 7.506], [7.467, 8.568, 3.328], [3.401, 1.32, 4.558], [1.423, 5.884, 5.418], [2.648, 3.297, 9.067], [10.598, 10.6, 1.186], [1.162, 1.082, 2.685], [0.476, 8.689, 5.757], [9.933, 7.868, 9.283], [4.978, 8.715, 10.349], [6.809, 11.133, 10.237], [7.061, 4.126, 7.927]], "Sr": [[1.616, 9.745, 8.808], [9.526, 3.162, 2.404], [3.371, 5.875, 11.105], [3.068, 9.629, 4.634]]}}, "run_times": ["melt and quench on the learned potential PET-MAD-S 1.6 (with VASP's single points, to correct its pressure), 6 runs (97 to 103 atoms): 3,647 to 7,495 s each on 4 vCPUs (AMD EPYC, Intel Xeon).", "r²SCAN+rVV10 relaxation in VASP, 6 runs (97 to 103 atoms): 386 to 1,831 s each on 16 vCPUs (AMD EPYC, Intel Xeon).", "r²SCAN response to a field in VASP, 4 runs (97 to 103 atoms): 1,995 to 3,680 s each on 16 vCPUs (AMD EPYC).", "r²SCAN response to a field in VASP (again, by damped steps, as the Born charges had missed their sum rule), 2 runs (100 to 103 atoms): 2,728 to 2,955 s each on 16 vCPUs (AMD EPYC).", "r²SCAN+rVV10 force constants in VASP, 4 runs (97 to 103 atoms): 813 to 1,275 s each on 16 vCPUs (AMD EPYC).", "r²SCAN+rVV10 elastic constants in VASP, with no result: 1,679 s on 16 vCPUs (Intel Xeon).", "HSE06 levels in VASP, 4 runs (97 to 103 atoms): 205 to 327 s each on 16 vCPUs (AMD EPYC, Intel Xeon).", "r²SCAN optical spectrum in VASP, 4 runs (97 to 103 atoms): 1,004 to 1,361 s each on 16 vCPUs (AMD EPYC).", "r²SCAN+rVV10 elastic constants in VASP, 5 runs (97 to 103 atoms): 991 to 3,897 s each on 16 vCPUs (AMD EPYC)."]}